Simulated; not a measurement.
{"formula": "PtS2", "space_group": "P6_3mc", "property": "surface energy and band edges", "of": {"face": "(0 0 0 1)", "terminations": ["S, with Pt at 1.23 Å beneath it as cut", "S, with Pt at 1.24 Å beneath it as cut"]}, "method": {"name": "r²SCAN+rVV10 on a slab", "program": "dft"}, "notes": ["The cut breaks no bond between nearest neighbours.", "The slab's two sides differ, so its energy and stress are their means, and any pair of numbers is in the order of the terminations.", "The slab is bare and stoichiometric. A learned potential (PET-OMat) chose its cut.", "The values leave out spin–orbit coupling."], "caution": "Some of these results are doubtful; see the notes after them.", "values": {"mean_surface_energy_J_per_m2": null, "ionisation_energy_eV": null, "electron_affinity_eV": null}, "structure": {"cell": {"a": 3.538, "c": 10.69}, "sites": [["Pt", "2b", "1/3", "2/3", 0], ["S", "2a", 0, 0, 0.1159], ["S", "2b", "1/3", "2/3", 0.3845]], "relaxed_in": "r²SCAN+rVV10", "starting_structure": "a calculated one from the Open Quantum Materials Database", "slab": {"atoms": 12, "thickness_A": 21.4, "surface_cell": {"a": 3.54, "b": 3.54, "gamma": 120.0}}}, "ground_state": {"method": "r²SCAN+rVV10", "program": "dft", "energy_above_hull_meV_per_atom": 0, "magnetic_order": "none"}, "notes_on_the_results": {"notes": ["As cut, the slab has an electric field inside, from a polar cut or from charge that passes between its sides, and it wasn't relaxed. Another termination of this face needn't have one. Such a field tilts a slab's levels, and makes its energy depend on its thickness. So its figures are unreliable, and none is given as a value.", "The remaining notes are on the crystal's structure and ground state.", "At its size, the gap in r²SCAN+rVV10 is typically 20 to 40% too narrow, by our tests, and can be under half the real one."], "on_the_method": {"known_error": "None applies, since it gives no value."}}, "run_times": {"this_property": ["The learned potential PET-OMat, first guess at the structure, which DFT may not use (6 atoms): 9 s on 4 vCPUs (AMD EPYC).", "The learned potential PET-OMat, screening and relaxations of candidate slabs (at most 128 atoms, 13 faces): 3.1 min on 16 vCPUs (AMD EPYC).", "r²SCAN+rVV10 single point, 2 runs: 6 s (6 atoms, 108 k-points) and 10 s (12 atoms, 36 k-points, cell with vacuum) on 4 vCPUs (Intel Xeon).", "r²SCAN+rVV10 single point with band energies, 2 runs (6 atoms, bands at 1 k-point): 4 s (72 k-points) and 7 s (192 k-points) on 4 vCPUs.", "HSE06 single point with band energies (6 atoms, 192 k-points, bands at 4 k-points): 21 s on 16 vCPUs (AMD EPYC).", "Together these used 58 vCPU-minutes."]}}